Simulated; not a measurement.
{"material": "amorphous Zr₄₂Ta₃₄La₂₄ oxide", "family": "amorphous high-κ oxides", "design": {"base": "Zr", "second": "La", "second_percent": 24, "third": "Ta", "third_percent": 34, "fourth": null, "fourth_percent": 0, "nitrogen": 0}, "nominal_atomic_percent": {"La": 7.87, "O": 67.21, "Ta": 11.15, "Zr": 13.77}, "method": "The learned potential PET-MAD-S 1.6 cooled 6 melts of about 102 atoms (starting temperature 4100 to 4500 K) at 91 to 98 K/ps, with its pressure corrected to DFT's, to 45% of their starting temperature, and then to 300 K in a few ps. r²SCAN+rVV10 then relaxed each glass's atoms and volume at 0 K. Springs kept the hot anions from pairing. So fast a quench leaves more disorder than a real glass has, and the composition may really crystallise or unmix. VASP then calculated the cells in r²SCAN+rVV10 at one k-point, without spin. A cell counts as relaxed if no force is over 0.15 eV/Å. A learned potential proposes how the ions follow a strain or a field, and directions in which it slides are pinned. That can leave one cell's modulus a fifth too high. The moduli are Voigt's averages, an upper bound. Neighbours are counted within 1.32 times the cation's usual distance to its three nearest anions, and their means are over the cations. The mean bond length averages each kind of bond's median. The formation energy is from the elements' crystals and molecules, whose runs had their own cutoff and k-meshes, with no correction. The electrons' responses are plain r²SCAN's. The spectrum is of independent electrons on a finer mesh, with the empty bands raised by HSE06's shift. Tauc's line is fitted where α is 30,000 to 200,000 per cm, and no gap is given where it ends well below the cells' lowest transitions. The index is at 633 nm, from ε∞ in a finite field, with that spectrum's dispersion.", "check_against_measurements": {"summary": "Against measurements on dense films and bulk glasses of oxides and oxynitrides, this method's mean error, and its root-mean-square error in a change, were: density 1% low and 5% (45 cases); Young's modulus 18% low and 21% (29 cases); index 1% high and 3% (34 cases); dielectric constant κ 3% low and 37% (76 cases); Tauc gap 13% low and 23% (31 cases, and 1 with no value). Over amorphous materials of all sorts, they were 1% high and 2% for 50 bond lengths, and 1% high and 13% for 53 coordination numbers. No formation energy or thermal conductivity was compared.", "properties": {"density": {"bar": "met", "least_change_taken_as_resolved": "12%"}, "Young's modulus": {"bar": "missed, with an error in a change of 21% (23% among films), against a bar of 11% and 64% for predicting no change", "least_change_taken_as_resolved": "26%"}, "refractive index": {"bar": "missed, with an error in a change of 4.1% among films, against a bar of 3.5% and 19% for predicting no change", "least_change_taken_as_resolved": "7%"}, "dielectric constant κ": {"bar": "missed, with an error in a change of 37% (45% among films), against a bar of 15% and 90% for predicting no change", "least_change_taken_as_resolved": "57%"}, "Tauc gap": {"bar": "missed, with an error in a change of 23%, against a bar of 9% and 39% for predicting no change", "least_change_taken_as_resolved": "26%"}, "mean bond length": {"bar": "missed, with an error in a change of 2.7% among films, against a bar of 2% and 22% for predicting no change", "least_change_taken_as_resolved": "4%"}, "mean coordination number": {"bar": "missed, with an error in a change of 13% (15% among films), against a bar of 10% and 69% for predicting no change", "least_change_taken_as_resolved": "17%"}}}, "known_limit": "In the comparison with measurements, five of nine films with much La or Zr had a calculated κ of 1.6 to 1.8 times the measured one, though two of LaLuO₃ had a third too little. So a rise in κ that comes from adding either may not be real.", "density_g_per_cm3": {"mean": 6.672, "standard_error": 0.076, "cells": 6}, "youngs_modulus_gpa": {"mean": 108.512, "standard_error": 4.541, "cells": 6}, "refractive_index": {"mean": 2.127, "standard_error": 0.008, "cells": 4}, "static_dielectric_constant": {"mean": 22.092, "standard_error": 0.331, "cells": 4}, "tauc_gap_ev": {"mean": 5.021, "standard_error": 0.063, "cells": 4}, "mean_coordination": {"mean": 6.53, "standard_error": 0.075, "cells": 6}, "mean_bond_length_angstrom": {"mean": 2.198, "standard_error": 0.004, "cells": 6}, "formation_energy_ev_per_atom": {"mean": -3.493, "standard_error": 0.007, "cells": 6}, "reuss_lower_bound_on_youngs_modulus_gpa": 92.223, "neighbours": {"La": {"O": {"number": 7.917, "median_distance_angstrom": 2.533}}, "O": {"La": {"number": 0.927, "median_distance_angstrom": 2.533}, "Ta": {"number": 0.966, "median_distance_angstrom": 1.977}, "Zr": {"number": 1.293, "median_distance_angstrom": 2.123}}, "Ta": {"O": {"number": 5.824, "median_distance_angstrom": 1.977}}, "Zr": {"O": {"number": 6.31, "median_distance_angstrom": 2.123}}}, "spectrum": {"note": "Near and below the gap it includes the defect states that so fast a quench leaves.", "photon_energy_ev": [4.0, 4.5, 5.0, 5.5, 6.0, 6.5, 7.0, 7.5, 8.0], "epsilon_2": [0.0, 0.0, 0.029, 0.539, 2.045, 4.056, 5.433, 5.699, 5.359]}, "notes_on_the_results": {"remarks": ["HSE06's highest filled and lowest empty levels at Γ, which may be a defect's, lie 4.77, 4.86, 4.94, 4.99 eV apart in the cells. It puts the six levels on each side of the gap 1.08 eV further apart, on average, than r²SCAN does.", "Tauc's line is fitted to the cells' mean r²SCAN spectrum of independent electrons, raised by that much, where α is 30,000 to 200,000 cm⁻¹. α first reaches 10,000 cm⁻¹ at 5.15 eV and 100,000 cm⁻¹ at 5.70 eV.", "The cells' own indices are 2.147, 2.120, 2.130, 2.112, and those cells' mean density is 6.648 g/cm³."]}, "run_times": ["melt and quench on the learned potential PET-MAD-S 1.6 (with VASP's single points, to correct its pressure), 6 runs (97 to 104 atoms): 7,398 to 8,579 s each on 4 vCPUs (AMD EPYC).", "r²SCAN+rVV10 relaxation in VASP, 6 runs (97 to 104 atoms): 516 to 4,417 s each on 16 vCPUs (AMD EPYC, Intel Xeon).", "r²SCAN response to a field in VASP, 4 runs (97 to 104 atoms): 2,775 to 4,566 s each on 16 vCPUs (AMD EPYC).", "r²SCAN+rVV10 force constants in VASP, 4 runs (97 to 104 atoms): 819 to 2,393 s each on 16 vCPUs (AMD EPYC).", "r²SCAN+rVV10 elastic constants in VASP, 6 runs (97 to 104 atoms): 1,189 to 4,256 s each on 16 vCPUs (AMD EPYC, Intel Xeon).", "HSE06 levels in VASP, 4 runs (97 to 104 atoms): 503 to 779 s each on 16 vCPUs (AMD EPYC).", "r²SCAN optical spectrum in VASP, 4 runs (97 to 104 atoms): 961 to 1,886 s each on 16 vCPUs (AMD EPYC)."]}